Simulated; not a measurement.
{"formula": "Sc6PtAl5", "space_group": "Cmmm", "property": "electric field gradients and quadrupole couplings", "method": {"name": "r²SCAN", "program": "dft", "known_error": "These runs use's own PAW data, which differ from the ground state's."}, "notes": ["The gradients are for atoms at rest. Vzz is the tensor's principal value of largest size. A coupling is the size of eQVzz/h, for the isotope's tabulated quadrupole moment Q (Stone, IAEA, INDC(NDS)-0833, 2021). A site's number counts its element's sites in the structure's order.", "Spin–orbit coupling is left out, which can move the gradients at and beside Pt. In our tests it moved some heavy elements' by next to nothing, and Bi's in Bi₂Se₃ by over half.", "We haven't compared a gradient at Pt with measurement, so the known error doesn't cover it."], "values": {"sites": {"Sc1": {"Vzz_1e21_V_per_m2": -1.95, "asymmetry": 0.11, "isotope": "45Sc", "quadrupole_coupling_size_MHz": 10.4, "highest_NQR_line_MHz": 2.22}, "Sc2": {"Vzz_1e21_V_per_m2": -1.56, "asymmetry": 0.11, "isotope": "45Sc", "quadrupole_coupling_size_MHz": 8.31, "highest_NQR_line_MHz": 1.78}, "Pt": {"Vzz_1e21_V_per_m2": -4.51, "asymmetry": 0.49, "Vzz_axis": "along a"}, "Al1": {"Vzz_1e21_V_per_m2": 0.61, "asymmetry": 0.38, "isotope": "27Al", "quadrupole_coupling_size_MHz": 2.18, "highest_NQR_line_MHz": 0.636}, "Al2": {"Vzz_1e21_V_per_m2": 0.14, "asymmetry": 0.31, "isotope": "27Al", "quadrupole_coupling_size_MHz": 0.503, "highest_NQR_line_MHz": 0.148}, "Al3": {"Vzz_1e21_V_per_m2": 0.15, "asymmetry": 0.11, "isotope": "27Al", "quadrupole_coupling_size_MHz": 0.52, "highest_NQR_line_MHz": 0.156}}}, "structure": {"cell": {"a": 4.775, "b": 14.348, "c": 6.647}, "sites": [["Sc", "4k", 0, 0, 0.2452], ["Sc", "8n", 0, 0.3368, 0.2476], ["Pt", "2b", 0.5, 0, 0], ["Al", "2c", 0.5, 0, 0.5], ["Al", "4i", 0, 0.1699, 0], ["Al", "4j", 0, 0.17, 0.5]], "relaxed_in": "r²SCAN", "starting_structure": "a calculated one from the Alexandria database"}, "ground_state": {"method": "r²SCAN", "program": "dft", "energy_above_hull_meV_per_atom": 57, "magnetic_order": "none"}, "notes_on_the_results": {"notes": ["By Löwdin's projections in the DFT code, Pt's d orbitals hold 8.94 electrons, and dxy + dx²−y² − (dxz + dyz)/2 − dz² is −0.03, with z along the axis of Vzz. These counts move charge from anions to cations, so they compare only between sites with like neighbours, and to about 0.03 electron. A positive imbalance makes Vzz more positive, but uneven p orbitals, which aren't counted, often outweigh it.", "The gradient at Pt is what is left of large parts that cancel.", "At Sc1, Sc2, Al1, Al2 and Al3, a coarser mesh of k-points may change the gradient by up to a quarter, or by 0.04 × 10²¹ V/m² where it is small."]}, "run_times": {"this_property": ["r²SCAN single point with electric field gradients (12 atoms, 900 k-points): 2.1 min on 4 vCPUs (Intel Xeon).", "r²SCAN single point with electric field gradients on a coarser k-mesh as a check (12 atoms, 384 k-points): 53 s on 4 vCPUs (Intel Xeon).", "r²SCAN single point (12 atoms, 384 k-points): 36 s on 4 vCPUs (AMD EPYC).", "Together these used 14 vCPU-minutes."]}}